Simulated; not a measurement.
{"title": "Ir dissolved in Mo", "series": ["Guests in Mo, on the host's site", "Ir in elemental metals, on the host's site"], "method": "Plane-wave PAW DFT in our DFT code, in a neutral periodic cell of the ideal crystal, of fixed size, at 0 K, with no zero-point energy or spin–orbit coupling. The learned potential PET-OMat-S 1.0 proposed starting structures, and gives none of the values. r²SCAN relaxed them with quicker settings: a 2×2×2 k-mesh, a smearing of 0.2 eV, coarser grids, larger cores for a host's late metals, and plane waves that fade out around 390 eV. r²SCAN's energies are single points at those structures, on a 5×5×5 mesh (interpolated from a coarser one) with that cutoff at 570 eV and a search for lower electronic and magnetic states, and are extrapolated from a smearing of 0.1 eV to none. PBEsol, RPBE and optB86b-vdW gave single points on the coarse mesh, with spin only where r²SCAN has moments and with those structures stretched to each one's own lattice, and take r²SCAN's correction for the mesh.", "definitions": "A solution energy is that of putting one guest atom in the crystal, and is positive where that costs energy. The guest comes from face-centred cubic Ir. A removed host atom joins the host. A relaxation volume is by how much the defect would swell a free crystal, from the cell's pressure. The strain energy is roughly what that swelling would take off the solution energy, and hasn't been taken off. A route's highest saddle includes the making of any vacancy, and so is its activation energy in equilibrium, along its easiest direction. Routes and sites that aren't listed aren't compared, and may be lower.", "known_errors": "These solution energies haven't been checked against measurements. In metals, solutes' activation energies by vacancies were on average 6% off the measured ones, and their differences 74%. That misses our mark for the differences. In tests, a final mesh 1.6 times as dense moved 9 solution energies by 0.03 eV on average (0.9% of their size, and 0.06 eV at most). Cells of twice the size moved 15 solution energies by 0.05 eV on average (1.4% of their size, and 0.19 eV at most). VASP in our DFT code's place moved 9 solution energies by 0.01 eV on average (0.3% of their size, and 0.03 eV at most).", "host": {"name": "Mo", "structure": "body-centred cubic", "space_group": "Im-3m (229)", "r²SCAN lattice constants, Å": [3.151, 3.151, 3.151], "r²SCAN bulk modulus, GPa": 273, "supercell": "108 sites, at least 13.37 Å from their images"}, "sites": {"on the Mo site": {"solution energy, eV": {"r²SCAN": 0.33, "PBEsol": 0.34, "RPBE": 0.32, "optB86b-vdW": 0.28}, "agreement": "r²SCAN, PBEsol, RPBE and optB86b-vdW put it from 0.28 to 0.34 eV, a spread of 18% of r²SCAN's value.", "in r²SCAN": {"guest's nearest atoms' distances, Å": {"Mo": [2.76, 2.76, 2.76, 2.76, 2.77, 2.77, 2.77, 2.77, 3.1, 3.1, 3.1, 3.1, 3.1, 3.1]}, "guest's Bader charge, e": -1.39, "guest's Bader volume, Å³": 19.7, "guest's moment, μB": 0.0, "relaxation volume, Å³": -1.4, "those distances in the perfect crystal, Å": {"Mo": [2.73, 2.73, 2.73, 2.73, 2.73, 2.73, 2.73, 2.73, 3.15, 3.15, 3.15, 3.15, 3.15, 3.15]}, "guest's distance from the site, Å": 0.0, "largest move of a host atom, Å": 0.05, "strain energy of the fixed cell, eV": 0.0, "atoms around the guest (x y z from it, Å)": "Mo -1.60 -1.59 -1.60; Mo 1.60 -1.59 -1.60; Mo -1.60 -1.59 1.60; Mo -1.60 1.60 -1.60; Mo 1.60 -1.59 1.60; Mo 1.60 1.60 -1.60; Mo -1.60 1.60 1.60; Mo 1.60 1.60 1.60; Mo 0.00 -3.10 0.00; Mo 0.00 3.10 0.00; Mo 0.00 0.00 -3.10; Mo -3.10 0.00 0.00; Mo 3.10 0.00 0.00; Mo 0.00 0.00 3.10"}}}, "compared": {"each route's highest saddle over the guest on its lowest site, eV": {"by vacancies": {"r²SCAN": 3.79, "PBEsol": 3.59, "RPBE": 3.37, "optB86b-vdW": 3.49}}}, "run_times": ["r²SCAN relaxation of the perfect supercell, in our DFT code (108 atoms): 127 s on 16 vCPUs (AMD EPYC).", "r²SCAN single points at the full cutoff, on the fine mesh with a search for lower electronic states, and on the coarse mesh, in our DFT code, 2 runs (108 atoms): 1,124 to 1,754 s each on 32 vCPUs (AMD EPYC).", "single points in PBEsol, RPBE, optB86b-vdW, in our DFT code, 2 runs (108 atoms): 596 to 752 s each on 8 vCPUs (Intel Xeon).", "relaxations of a reference crystal or molecule in each functional, in our DFT code, 4 runs (1 atoms): 8 to 16 s each on 8 vCPUs (AMD EPYC, Intel Xeon).", "a search for single sites' forms with the learned potential PET-OMat-S 1.0, which only proposes structures (108 atoms): 40 s on 4 vCPUs (Intel Xeon).", "r²SCAN relaxations of one site, in our DFT code (108 atoms): 966 s on 8 vCPUs (Intel Xeon)."]}